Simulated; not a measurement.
{"series": "CH3C(CH2)N*, on the clean faces of conductors", "what_changes": "the face", "about": "These values are gathered from the members' own records, and the series may have further members that aren't given here. A pair of members is compared in the methods that have both. The methods disagree on it if two put it in opposite orders, each by more than any stated margin, and it's otherwise too close to tell if one is within that margin. Signs are counted likewise. A percentage is null where the mean size is within the margin. Agreement between methods doesn't show that they're right.", "quantities": [{"quantity": "the energy of 3 CH4(g) + NH3(g) → CH3C(CH2)N* + 5 H2(g), in eV", "methods_and_checks": ["Plane-wave PAW DFT. rev-vdW-DF2 made the structures and vibrations, from starts that learned potentials proposed, and r²SCAN+rVV10, optB88-vdW and RPBE are single points on those structures. optB88-vdW is close kin to rev-vdW-DF2, so their agreement shows little, and RPBE has no dispersion, so it binds large fragments too weakly. A star marks what is adsorbed. Each fragment is alone in its cell on a clean face, where a film that grows is crowded and rough. Energies are electronic, with no zero-point energy unless they say so. Against 9 binding energies of H, O and small molecules on Ru, Rh and Ir, derived from measurements, the mean absolute error was 0.33 eV (29% of the mean size) in rev-vdW-DF2, 0.49 (43%) in r²SCAN+rVV10, 0.33 (29%) in optB88-vdW and 0.29 (25%) in RPBE. In rev-vdW-DF2, all of them were too strong. RPBE's error is mostly that of NH₃ and two alkanes, which it binds too weakly or not at all. In rev-vdW-DF2, 7 differences between them of over 0.2 eV (0.61 on average) were 25% off, and 100% had the right sign. So rev-vdW-DF2 missed our pass mark (0.2 eV and 25%, with differences under 50% off and 85% right in sign). Trends between faces are barely tested. No measured case had a halogen, a precursor or a large ligand, or was on Mo or a compound."], "members": [{"member": "Al₃Ta(110)", "rev-vdW-DF2": 2.21, "r²SCAN+rVV10": 2.65, "optB88-vdW": 2.04, "RPBE": 3.51}, {"member": "Co(0001)", "rev-vdW-DF2": 2.17, "r²SCAN+rVV10": 2.42, "optB88-vdW": 2.23, "RPBE": 3.85}, {"member": "CoSi(100)", "note": "It has a moment, but r²SCAN+rVV10 would make the whole slab a magnet. So that method ran without spin, and its energy includes rev-vdW-DF2's change with spin, of -0.01 eV.", "rev-vdW-DF2": 2.55, "r²SCAN+rVV10": 2.86, "optB88-vdW": 2.46, "RPBE": 3.8}, {"member": "CoSi₂(111)", "rev-vdW-DF2": 2.15, "r²SCAN+rVV10": 2.35, "optB88-vdW": 2.1, "RPBE": 3.43}, {"member": "Mo(110)", "rev-vdW-DF2": 0.71, "r²SCAN+rVV10": 0.96, "optB88-vdW": 0.73, "RPBE": 2.23}, {"member": "Mo(111)", "rev-vdW-DF2": 1.23, "r²SCAN+rVV10": 1.49, "optB88-vdW": 1.27, "RPBE": 2.83}, {"member": "Mo(321)", "rev-vdW-DF2": 0.79, "r²SCAN+rVV10": 1.03, "optB88-vdW": 0.82, "RPBE": 2.46}, {"member": "Mo₃Si(110)", "rev-vdW-DF2": 2.09, "r²SCAN+rVV10": 2.53, "optB88-vdW": 2.06, "RPBE": 3.53}, {"member": "Ni(111)", "rev-vdW-DF2": 2.41, "r²SCAN+rVV10": 2.73, "optB88-vdW": 2.38, "RPBE": 3.99}, {"member": "NiAl(100)", "rev-vdW-DF2": 1.1, "r²SCAN+rVV10": 1.4, "optB88-vdW": 0.94, "RPBE": 2.37}, {"member": "NiAl(110)", "rev-vdW-DF2": 2.68, "r²SCAN+rVV10": 2.99, "optB88-vdW": 2.58, "RPBE": 4.17}, {"member": "NiSi(010)", "rev-vdW-DF2": 1.86, "r²SCAN+rVV10": 2.07, "optB88-vdW": 1.77, "RPBE": 3.25}, {"member": "NiSi(111)", "rev-vdW-DF2": 1.74, "r²SCAN+rVV10": 1.93, "optB88-vdW": 1.66, "RPBE": 3.13}, {"member": "NiSi₂(111)", "rev-vdW-DF2": 2.53, "r²SCAN+rVV10": 2.82, "optB88-vdW": 2.43, "RPBE": 3.79}, {"member": "TaSi₂(10-12)", "note": "It moves an atom of the slab by 0.9 Å, so it doesn't simply lie on the face as that was cut.", "rev-vdW-DF2": 1.69, "r²SCAN+rVV10": 2.04, "optB88-vdW": 1.64, "RPBE": 3.33}, {"member": "W(110)", "rev-vdW-DF2": 0.56, "r²SCAN+rVV10": 0.68, "optB88-vdW": 0.63, "RPBE": 2.06}, {"member": "hexagonal MoSi₂(10-11)", "rev-vdW-DF2": 2.02, "r²SCAN+rVV10": 2.4, "optB88-vdW": 1.92, "RPBE": 3.44}, {"member": "ε-TaN(10-11)", "rev-vdW-DF2": 0.56, "r²SCAN+rVV10": 0.65, "optB88-vdW": 0.48, "RPBE": 2.21}, {"member": "η₂-CuAl(001)", "rev-vdW-DF2": 1.75, "r²SCAN+rVV10": 2.22, "optB88-vdW": 1.53, "RPBE": 2.97}, {"member": "θ-CuAl₂(001)", "rev-vdW-DF2": 1.75, "r²SCAN+rVV10": 1.99, "optB88-vdW": 1.6, "RPBE": 2.96}, {"member": "θ-CuAl₂(101)", "rev-vdW-DF2": 2.43, "r²SCAN+rVV10": 2.7, "optB88-vdW": 2.31, "RPBE": 3.73}], "agreement": {"margin": 0.05, "all methods but RPBE": {"on_each_member's_sign": {"agree": 21, "disagree": 0}, "on_each_pair's_order": {"agree": 189, "disagree": 9, "too_close_to_tell": 12}}, "all methods": {"on_each_member's_sign": {"agree": 21, "disagree": 0}, "on_each_pair's_order": {"agree": 183, "disagree": 17, "too_close_to_tell": 10}}, "r²SCAN+rVV10 against rev-vdW-DF2": {"on_each_member's_sign": {"agree": 21, "disagree": 0}, "on_each_pair's_order": {"agree": 193, "disagree": 3, "too_close_to_tell": 14}, "mean_difference": 0.282, "mean_absolute_difference_as_percent_of_the_mean_size": 16.0, "mean_absolute_difference_in_changes_between_members_as_percent_of_their_mean_size": 14.4}, "optB88-vdW against rev-vdW-DF2": {"on_each_member's_sign": {"agree": 21, "disagree": 0}, "on_each_pair's_order": {"agree": 195, "disagree": 2, "too_close_to_tell": 13}, "mean_difference": -0.0667, "mean_absolute_difference_as_percent_of_the_mean_size": 5.0, "mean_absolute_difference_in_changes_between_members_as_percent_of_their_mean_size": 11.6}, "RPBE against rev-vdW-DF2": {"on_each_member's_sign": {"agree": 21, "disagree": 0}, "on_each_pair's_order": {"agree": 188, "disagree": 9, "too_close_to_tell": 13}, "mean_difference": 1.43, "mean_absolute_difference_as_percent_of_the_mean_size": 81.3, "mean_absolute_difference_in_changes_between_members_as_percent_of_their_mean_size": 24.2}}}]}